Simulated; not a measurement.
{"formula": "LiMgVF6", "space_group": "P4_2nm", "property": "magnetocrystalline anisotropy and orbital moments", "method": {"name": "r²SCAN with spin–orbit coupling, in the projected form, by second variation, without the spins' canting", "program": "dft", "known_error": "Our tests hardly cover such a crystal, and so don't give its error. r²SCAN has no unique form for spins that can tilt. On 60 random magnets with small cells, in the DFT code but with older PAW data and coarser k-meshes, the spin–orbit part in its multicollinear form, which we trust less, differed from the projected form's by a median of 21%, and had the other sign for 6."}, "notes": ["These values belong to the calculated collinear order, which may well not be the real one, and another order would have others.", "The anisotropy field is 2K/M, the magnetic hardness is √(K/μ₀M²), and the bound on the energy product is for a coercivity as large as that field.", "The anisotropy is for 0 K, and includes the dipolar energy. We haven't tested the orbital moments against measurements.", "The remaining notes are on the crystal's structure and ground state.", "In our tests on five chlorides and bromides, the gap in r²SCAN with a U was up to 1.5 eV too narrow. We have tested no fluoride, whose gap may be several eV too narrow.", "r²SCAN+U can choose the wrong magnetic order, or give one to a crystal that really has none."], "caution": "Some of these results are doubtful; see the notes after them.", "structure": {"cell": {"a": 4.618, "c": 9.098}, "sites": [["Li", "2a", 0, 0, 0], ["Mg", "2a", 0, 0, 0.3339], ["V", "2a", 0, 0, 0.6683], ["F", "4c", 0.1938, 0.1938, 0.504], ["F", "4c", 0.1984, 0.1984, 0.829], ["F", "4c", 0.2043, 0.2043, 0.1709]], "relaxed_in": "r²SCAN+U (U = 1 eV on V)", "starting_structure": "a calculated one from the Alexandria database"}, "values": {"anisotropy_constant_MJ_per_m3": 0.13, "anisotropy_energy_meV_per_magnetic_atom": 0.08, "easy_axis": "c", "direction_is_clear_of_the_known_error": null, "anisotropy_field_T": 1.4, "magnetic_hardness_parameter": 1.7, "bound_on_the_energy_product_kJ_per_m3": 11, "spin_magnetisation_T": 0.24, "orbital_moments_μB": {"spins along c": {"V": -0.037}, "spins along a": {"V": -0.03}}}, "ground_state": {"method": "r²SCAN+U", "program": "dft", "energy_above_hull_meV_per_atom": 0, "magnetic_order": "ferromagnetic", "kind_of_order_is_decided_in_this_method": false}, "notes_on_the_results": {"notes": ["These values may be far off, even in sign, since it is an insulator whose V has 2 of one spin's d orbitals, and none of the other's, over 80% full.", "Spin–orbit coupling is added to the collinear state by second variation. In r²SCAN the spin moments within atomic spheres are V 1.53 μB. This calculation leaves out the U, so its moments and gap differ from the ground state's. Without spin–orbit coupling, and on a rough k-mesh, the gap is about 1.2 eV.", "The easy axis comes out as c. Spins at right angles to it, along a, cost 0.080 meV per magnetic atom more, so K = 0.133 MJ/m³. In our tests on insulators semilocal functionals have missed by as much as this K, so which direction is easiest is in some doubt.", "In meV per magnetic atom, the energy along a less that along c is made of +0.080 from spin–orbit coupling in second variation and +0.001 from the dipolar fields between the atoms (without a sample's shape). Half the change in each element's spin–orbit energy is Li +0.000, Mg +0.000, V +0.073, F +0.007. That splits what two elements cause together equally between them, and would add up to the first part if second order were exact.", "Orbital moments are means over a site's atoms, projected on orthogonalised (Löwdin) atomic orbitals, in second variation, and positive where parallel to the atom's spin.", "The dipolar part is summed over the spin density of the run without spin–orbit coupling. It leaves out each atom's field on itself, taking an atom to be all the points that lie nearest to it.", "In its projected form, r²SCAN sees the spin density only along the direction that is being tested, so a tilt of the spins away from that direction has no exchange field. Symmetry lets the spins cant when they lie along some of these directions. The projected form leaves out the energy of that canting, which can exceed the whole anisotropy, and reverse its sign. Second variation in the multicollinear form, which includes canting but can also give an ion a false anisotropy, above all one of spin ½, would make the whole energy along a less that along c −0.019 meV per magnetic atom, in place of +0.080, and a the easiest direction.", "The finest k-mesh has 600 points, with a smearing of 0.05 eV. The directions are compared by their free energies at that smearing. The PAW data and the cutoff, of 627 eV, are the defaults of the DFT code.", "The remaining notes are on the crystal's structure and ground state.", "The magnetic order is undecided, since the lowest states are too close to rank with confidence."]}, "run_times": {"this_property": ["r²SCAN single point (18 atoms, 75 k-points, spin-polarised): 14 s on 4 vCPUs (Intel Xeon).", "NumPy and SciPy, dipolar sum over the spin density: 12 s on 4 vCPUs (Intel Xeon).", "r²SCAN single point with force-theorem magnetic anisotropy, continued from the converged state, 2 runs (18 atoms, 75 k-points, 600-point k-mesh for the non-self-consistent bands, spin-polarised): 2.4 to 2.8 min each on 4 vCPUs (Intel Xeon).", "Together these used 22 vCPU-minutes."]}}